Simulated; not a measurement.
{"formula": "Ba3SrCo4O12", "space_group": "Pmm2", "property": "relaxed structure and formation energy", "method": {"name": "r²SCAN+U (U = 2.3 eV on Co)", "program": "dft", "known_error": "On oxides and halides with a U in our tests, it missed measured formation enthalpies by 0.03 eV per atom and volumes by 1% on average. Its competing phases and elements may have used any of our builds. Put on one zero, their energies agreed within 0.13 meV per atom in nine of ten, but about one magnetic run in fifty ended in another state."}, "notes": ["A learned potential took the relaxation's first steps, and DFT finished it. No distortion of lower symmetry was looked for, except any that an order of spins or orbitals brings, so the crystal may be unstable against one.", "The hull is built from a list of measured and predicted phases of these elements, in the same method. Most of those were relaxed by a learned potential and then loosely by DFT, which in a few left the potential's cell as it was.", "The energies of the metals with a U, and of O₂, F₂ and Cl₂, each have a shift that is fitted to measured formation enthalpies.", "A label such as Ba1 counts that element's sites, in the structure's order.", "The formation energy is relative to bcc Ba, fcc Sr (ferromagnetic in r²SCAN, unlike the real metal; the moments lower that metal by about 8 meV per Sr atom), Co's fitted energy and O₂'s fitted energy.", "The relaxed crystal is itself among the listed phases, one from the Materials Project.", "In our tests on oxides, the gap in r²SCAN with a U missed measured ones by 0.5 eV on average, and was about as often too wide as too narrow.", "r²SCAN+U can choose the wrong magnetic order, or give one to a crystal that really has none."], "caution": "Some of these results are doubtful; see the notes after them.", "structure": {"cell": {"a": 4.749, "b": 5.611, "c": 9.705}, "sites": [["Ba", "1a", 0, 0, 0], ["Ba", "1b", 0, 0.5, 0.4976], ["Ba", "1c", 0.5, 0, 0.6665], ["Sr", "1d", 0.5, 0.5, 0.1645], ["Co", "2e", 0.2498, 0, 0.329], ["Co", "2f", 0.2498, 0.5, 0.8365], ["O", "1a", 0, 0, 0.4804], ["O", "1b", 0, 0.5, 0.9872], ["O", "1c", 0.5, 0, 0.1788], ["O", "1d", 0.5, 0.5, 0.6859], ["O", "2g", 0, 0.2236, 0.2552], ["O", "2g", 0, 0.2785, 0.7605], ["O", "2h", 0.5, 0.2249, 0.4013], ["O", "2h", 0.5, 0.28, 0.9133]], "relaxed_in": "r²SCAN+U (U = 2.3 eV on Co)", "before_relaxation": {"source": "a calculated one from the Materials Project", "space_group": "Pmm2", "cell": {"a": 4.786, "b": 5.676, "c": 9.815}, "sites": [["Ba", "1a", 0, 0, 0], ["Ba", "1b", 0, 0.5, 0.4968], ["Ba", "1c", 0.5, 0, 0.666], ["Sr", "1d", 0.5, 0.5, 0.1647], ["Co", "2e", 0.25, 0, 0.3285], ["Co", "2f", 0.2498, 0.5, 0.836], ["O", "1a", 0, 0, 0.4779], ["O", "1b", 0, 0.5, 0.9855], ["O", "1c", 0.5, 0, 0.18], ["O", "1d", 0.5, 0.5, 0.6862], ["O", "2g", 0, 0.2255, 0.255], ["O", "2g", 0, 0.2764, 0.7594], ["O", "2h", 0.5, 0.2269, 0.4006], ["O", "2h", 0.5, 0.2787, 0.9137]]}}, "values": {"formation_energy_eV_per_atom": -1.943, "energy_above_hull_meV_per_atom": 11, "band_gap_eV": 1.45, "density_g_per_cm3": 5.95, "volume_Å3_per_atom": 12.93, "magnetic_order": "antiferromagnetic", "kind_of_order_is_decided_in_this_method": false, "net_moment_μB_per_formula_unit": 0.0, "dimensions_of_bonding": 3, "is_polar": true, "nearest_neighbours_Å": {"Co–O": 1.87, "Sr–O": 2.73, "Ba–O": 2.78}, "neighbours": {"Ba1": "12 O at 2.78 to 2.97 Å [BaO₁₂ anticuboctahedron]", "Ba2 and Ba3": "12 O at 2.81 to 3.00 Å [BaO₁₂ anticuboctahedron]", "Sr": "12 O at 2.73 to 2.97 Å [SrO₁₂ anticuboctahedron]", "Co1 and Co2": "6 O at 1.87 to 1.89 Å and 2 Co at 2.37 to 2.38 Å [CoO₆ octahedron, angles 83 to 97°]", "O1, O4 and O6": "2 Co at 1.87 to 1.89 Å (78 to 79° apart) and 4 Ba at 2.80 to 3.00 Å", "O2, O3 and O5": "2 Co at 1.87 to 1.88 Å (78 to 79° apart), 2 Ba at 2.78 to 2.94 Å and 2 Sr at 2.81 to 2.97 Å", "O7 and O8": "2 Co at 1.87 Å (79° apart), 1 Sr at 2.73 to 2.77 Å and 3 Ba at 2.86 to 2.98 Å"}, "shortest_distances_of_other_pairs_Å": {"Sr–Co": 3.4, "Ba–Co": 3.41}, "lowest_mixture_of_other_formulas": [{"formula": "BaCoO3", "space_group": "P6_3/mmc", "share_of_atoms": 0.75, "formation_energy_eV_per_atom": -1.956, "structure_is_from": "the Materials Project"}, {"formula": "Sr6Co5O15", "space_group": "R3", "share_of_atoms": 0.118, "formation_energy_eV_per_atom": -2.112, "structure_is_from": "the Materials Project"}, {"formula": "SrCo3O6", "space_group": "C2", "share_of_atoms": 0.091, "formation_energy_eV_per_atom": -1.619, "structure_is_by_analogy": true}, {"formula": "SrO2", "space_group": "C2/c", "share_of_atoms": 0.041, "formation_energy_eV_per_atom": -2.196, "structure_is_from": "OQMD"}], "energy_above_that_mixture_meV_per_atom": 11}, "notes_on_the_results": {"notes": ["Through its 12 O, Ba1 shares faces with 4 Ba, 4 Sr and 6 Co, and corners with 6 Ba and 6 Co. Through its 12 O, Ba2 shares faces with 6 Ba, 2 Sr and 6 Co, and corners with 6 Ba and 6 Co. Through its 12 O, Ba3 shares faces with 8 Ba and 6 Co, and corners with 2 Ba, 4 Sr and 6 Co. Through its 12 O, Sr shares faces with 6 Ba, 2 Sr and 6 Co, and corners with 4 Ba, 2 Sr and 6 Co. Through its 6 O, Co1 shares faces with 4 Ba, 2 Sr and 2 Co, and corners with 4 Ba and 2 Sr. Through its 6 O, Co2 shares faces with 5 Ba, 1 Sr and 2 Co, and corners with 5 Ba and 1 Sr.", "The SrO₂ in the mixture lies 9 meV per atom below a measured form, which is in space group I4/mmm (COD 1010114).", "Another structure of this formula, one from the Materials Project in space group P1, lies 3 meV per atom below the crystal, which counts as a tie, and has nearly the same volume.", "The magnetic order is undecided, since the lowest states are too close to rank with confidence.", "The gap depends on the order: in r²SCAN+U and on the same k-points, another state, with a net moment of 4.0 μB per formula unit, has a gap that is 0.10 eV narrower.", "Occupations of the d shells' natural orbitals, out of 1 for each spin, with U = 2.3 eV on Co: Co1, majority 1.00, 0.99 × 2, 0.55, 0.54 and minority 0.99, 0.97, 0.44, 0.43, 0.23; Co2, majority 1.00, 0.99 × 2, 0.55, 0.54 and minority 0.99, 0.97, 0.44, 0.43, 0.22.", "The electrons with a U may settle in several states, and this is the lowest that a search found in this cell.", "Whether the band gap is direct is left open, since the calculated cell, of 40 atoms, is nearly 4 copies of a smaller one, whose bands it folds together."]}, "run_times": {"relaxation_and_ground_state": ["r²SCAN+U single point, 22 runs: from 17 s (20 atoms, 36 k-points, light settings) to 71 s (20 atoms, 36 k-points, spin-polarised) on 4 vCPUs (AMD EPYC), summing to 15 min.", "r²SCAN+U single point, 20 runs (spin-polarised): from 15 s (40 atoms, 16 k-points, light settings) to 81 s (40 atoms, 72 k-points) on 16 vCPUs, summing to 9.3 min.", "r²SCAN+U search for the lowest filling of the orbitals, 3 runs (spin-polarised, light settings): from 44 s (40 atoms, 6 k-points) to 8.4 min (20 atoms, 8 k-points) on 4 vCPUs (AMD EPYC), summing to 14 min.", "r²SCAN+U relaxation, 2 runs (spin-polarised): 26 s (20 atoms, 36 k-points, 5 steps) and 48 s (40 atoms, 16 k-points, 7 steps) on 16 vCPUs (AMD EPYC).", "r²SCAN+U single point, 6 runs (spin-polarised, light settings): from 52 s (20 atoms, 100 k-points) to 11 min (40 atoms, 60 k-points) on 16 vCPUs (AMD EPYC), summing to 25 min.", "r²SCAN+U single point with band energies, 2 runs (40 atoms, 72 k-points, spin-polarised): 82 s (bands at 21 k-points) and 2.3 min (bands at 72 k-points) on 16 vCPUs (AMD EPYC).", "Together these used 12 vCPU-hours."]}}